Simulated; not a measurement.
{"formula": "ScCoPtAl", "space_group": "F-43m", "property": "relaxed structure and formation energy", "method": {"name": "r²SCAN", "program": "dft", "known_error": "On magnetic metals in our tests, it missed measured formation enthalpies by 0.08 eV per atom and volumes by 2% on average. Its competing phases and elements may have used any of our builds. Put on one zero, their energies agreed within 0.13 meV per atom in nine of ten, but about one magnetic run in fifty ended in another state."}, "notes": ["A learned potential took the relaxation's first steps, and DFT finished it. No distortion of lower symmetry was looked for, except any that an order of spins or orbitals brings, so the crystal may be unstable against one.", "The values with spin–orbit coupling rest on a further run, with no atom moved and the spins started along c. All the others leave it out.", "The hull is built from a list of measured and predicted phases of these elements, in the same method. Most of those were relaxed by a learned potential and then loosely by DFT, which in a few left the potential's cell as it was.", "In our tests the cohesive energies of 22 transition metals missed by 0.4 eV per atom on average, and a compound carries its elements' errors in proportion.", "The states at the Fermi level are averaged over about 0.1 eV.", "Our list of phases has no other structure of this formula, so none was compared.", "r²SCAN puts the magnetic metals Cr, Fe and Co too low in energy beside many of their compounds, so one that has been made can seem unstable, most of all where that element is among its competing phases. In our tests, the formation energies of CoSb, Co₂P, Zr₂Co, HfCo₂, FeGe, FeSi and Cr₃Si lay about 0.1 to 0.2 eV per atom above measured ones, but those of Pt's alloys with Cr or Fe (CrPt₃, FePt, FePt₃ and Fe₃Pt) lay about as far below.", "r²SCAN can give a metal moments that are too large, or that the real one lacks, and can choose the wrong order."], "structure": {"cell": {"a": 6.199}, "sites": [["Sc", "4a", 0, 0, 0], ["Co", "4c", 0.25, 0.25, 0.25], ["Pt", "4d", 0.75, 0.75, 0.75], ["Al", "4b", 0.5, 0.5, 0.5]], "relaxed_in": "r²SCAN", "before_relaxation": {"source": "a calculated one from the Open Quantum Materials Database", "space_group": "F-43m", "cell": {"a": 6.208}, "sites": [["Sc", "4a", 0, 0, 0], ["Co", "4c", 0.25, 0.25, 0.25], ["Pt", "4d", 0.75, 0.75, 0.75], ["Al", "4b", 0.5, 0.5, 0.5]]}}, "values": {"formation_energy_eV_per_atom": -0.902, "energy_above_hull_meV_per_atom": 27, "cohesive_energy_eV_per_atom": 5.41, "band_gap_eV": 0.0, "states_at_fermi_level_per_eV_per_atom": 0.28, "unenhanced_sommerfeld_coefficient_mJ_per_K2_per_mol_of_atoms": 0.66, "density_g_per_cm3": 9.09, "volume_Å3_per_atom": 14.89, "magnetic_order": "antiferromagnetic", "kind_of_order_is_decided_in_this_method": true, "net_moment_μB_per_formula_unit": 0.0, "formation_energy_with_spin_orbit_eV_per_atom": -0.895, "band_gap_with_spin_orbit_eV": 0.0, "states_at_fermi_level_with_spin_orbit_per_eV_per_atom": 0.26, "dimensions_of_bonding": 3, "is_polar": false, "nearest_neighbours_Å": {"Co–Al": 2.68, "Sc–Co": 2.68, "Sc–Pt": 2.68}, "neighbours": {"Sc": "4 Co at 2.68 Å, 4 Pt at 2.68 Å and 6 Al at 3.10 Å", "Co": "4 Al at 2.68 Å, 4 Sc at 2.68 Å and 6 Pt at 3.10 Å", "Pt": "4 Sc at 2.68 Å, 4 Al at 2.68 Å and 6 Co at 3.10 Å", "Al": "4 Co at 2.68 Å, 4 Pt at 2.68 Å and 6 Sc at 3.10 Å"}, "lowest_mixture_of_other_formulas": [{"formula": "CoAl", "space_group": "Pm-3m", "share_of_atoms": 0.5, "formation_energy_eV_per_atom": -0.537, "structure_is_from": "the Materials Project"}, {"formula": "ScPt", "space_group": "Cmcm", "share_of_atoms": 0.5, "formation_energy_eV_per_atom": -1.32, "structure_is_from": "OQMD"}], "energy_above_that_mixture_meV_per_atom": 27}, "notes_on_the_results": {"notes": ["The formation energy is relative to hcp Sc (ferromagnetic in r²SCAN, unlike the real metal; the moments lower that metal by about 40 meV per Sc atom), ferromagnetic fcc Co (lower in r²SCAN than its usual form), fcc Pt and fcc Al.", "The ScPt in the mixture lies 15 meV per atom below a measured form, which is in space group Pm-3m (COD 1523662).", "Its electrons could fill whole bands, but these overlap the next by at least 1.70 eV."]}, "run_times": {"relaxation_and_ground_state": ["The learned potential PET-OMat, first guess at the structure, which DFT may not use (4 atoms): 10 s on 4 vCPUs (AMD EPYC).", "r²SCAN single point, 7 runs: from 6 s (4 atoms, 9×9×9 k-mesh, light settings) to 33 s (8 atoms, 512 k-points, spin-polarised, light settings) on 4 vCPUs (Intel Xeon), summing to 2.0 min.", "r²SCAN single point, 2 runs (spin-polarised): 20 s (16 atoms, 256 k-points, light settings) and 21 s (8 atoms, 2,048 k-points) on 16 vCPUs.", "r²SCAN relaxation (4 atoms, 9×9×9 k-mesh, spin-polarised, 5 steps): 16 s on 4 vCPUs (Intel Xeon).", "r²SCAN relaxation, 3 runs (spin-polarised, 4 steps): from 6 s (4 atoms, 16×16×16 k-mesh) to 18 s (8 atoms, 2,048 k-points) on 16 vCPUs, summing to 38 s.", "r²SCAN single point with band energies (8 atoms, 2,048 k-points, bands at 186 k-points, spin-polarised): 19 s on 16 vCPUs (AMD EPYC).", "r²SCAN single point with density of states (8 atoms, 245 k-points, 1,960-point k-mesh for the density of states, spin-polarised): 16 s on 16 vCPUs (Intel Xeon).", "r²SCAN+SOC single point with density of states (8 atoms, 245 k-points, 1,960-point k-mesh for the density of states): 39 s on 16 vCPUs (Intel Xeon).", "Together these used 50 vCPU-minutes."]}}